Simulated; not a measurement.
{"formula": "TiGaAl4", "space_group": "Cmc2_1", "property": "orbital make-up of the electronic states", "method": {"name": "r²SCAN, with Löwdin's projections of the states", "program": "our DFT code", "known_error": "In our tests on 61 crystals, our DFT code and VASP agreed within 0.05 eV on a centre and 1 point on a share nine times in ten, but another choice of orbitals often changes a share by 10 to 60% of itself, and typically moves a centre by 0.1 eV, or by 0.3 for an early metal's d and 0.7 for a metal's p."}, "notes": ["Our DFT code projects the states on free atoms' orbitals, made orthogonal by Löwdin's method, and our own script averages over energy, so counts and shares are approximate.", "A shell's centre is the mean energy of the middle 80% of its filled states, over all its element's atoms, and its marks are the means around their 10% and 90% points. Its count includes its share of the bonds, so a formally empty shell has one too.", "Energies are from the Fermi level, and states are counted down to −17 eV. A shell may have gaps between its marks, so its centre is a mean and needn't be a level. Weight in a distant band can pull a mark far out, and the centre too.", "Densities of states are of both spins, and are converged to about 5%, except beside narrow peaks and in dips. Those at the Fermi level are averaged over about 0.1 eV, so beside a steep edge they take in its tail.", "The rest of the states lies in shells that aren't named, such as most elements' outer s, or in no orbital, as between the atoms. Most metals' empty p shells aren't projected on, so their neighbours' counts and shares take in part of that weight."], "structure": {"cell": {"a": 3.857, "b": 11.985, "c": 8.222}, "sites": [["Ti", "4a", 0, 0.1621, 0], ["Ga", "4a", 0, 0.3295, 0.2491], ["Al", "4a", 0, 0.0004, 0.2508], ["Al", "4a", 0, 0.1732, 0.4994], ["Al", "4a", 0, 0.3308, 0.7513], ["Al", "4a", 0, 0.4981, 0.9998]], "relaxed_in": "r²SCAN", "starting_structure": "a calculated one from the Alexandria database"}, "values": {"filled_shells": {"Ti 3d": {"electrons_per_atom": 3.1, "centre_eV": -1.58, "lower_mark_eV": -4.7, "upper_mark_eV": -0.2}, "Ga 4s": {"electrons_per_atom": 1.1, "centre_eV": -6.52, "lower_mark_eV": -10.2, "upper_mark_eV": -1.8}, "Ga 4p": {"electrons_per_atom": 2.3, "centre_eV": -3.83, "lower_mark_eV": -8.2, "upper_mark_eV": -0.8}, "Al 3p": {"electrons_per_atom": 2.1, "centre_eV": -4.21, "lower_mark_eV": -8.8, "upper_mark_eV": -0.9}}, "states_at_the_fermi_level_per_eV_per_atom": 0.48, "mean_states_per_eV_per_atom_in_ranges_from_the_fermi_level": {"−1.5 to 0 eV": 0.49, "−0.3 to 0 eV": 0.58, "0 to 0.3 eV": 0.46, "0 to 1.5 eV": 0.5}, "shares_at_the_fermi_level_percent": {"Ti 3d": 47, "Al 3p": 28, "Ga 4p": 8, "Ga 4s": 1, "the rest": 16}, "states_at_the_fermi_level_per_eV_per_atom_of_its_element": {"Ti 3d": 1.38, "Ga 4s": 0.039, "Ga 4p": 0.22, "Al 3p": 0.2}}, "ground_state": {"method": "r²SCAN", "program": "our DFT code", "energy_above_hull_meV_per_atom": 112, "magnetic_order": "none"}, "notes_on_the_results": {"notes": ["Within 1.5 eV of the Fermi level the density of states, per eV and atom and averaged over about 0.1 eV, is highest (0.63) at +0.50 eV. Within 1.5 eV of the Fermi level it is lowest (0.36) at +1.05 eV."]}, "run_times": {"this_property": ["Our DFT code, r²SCAN single point with density of states (12 atoms, 500 k-points, 2,592-point k-mesh for the density of states): 71 s on 16 vCPUs (Intel Xeon)."]}}